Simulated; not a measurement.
{"formula": "V2Ni8Pt", "space_group": "C2/m", "property": "electric field gradients and quadrupole couplings", "method": {"name": "r²SCAN", "program": "our DFT code", "known_error": "These runs use our DFT code's usual PAW data, as the ground state did."}, "notes": ["The gradients are for atoms at rest. Vzz is the tensor's principal value of largest size. A coupling is the size of eQVzz/h, for the isotope's tabulated quadrupole moment Q (Stone, IAEA, INDC(NDS)-0833, 2021). A site's number counts its element's sites in the structure's order.", "Spin–orbit coupling is left out, which can move the gradients at and beside Pt. In our tests it moved some heavy elements' by next to nothing, and Bi's in Bi₂Se₃ by over half.", "We haven't compared a gradient at Pt with measurement, so the known error doesn't cover it.", "The gradients are those of the magnetic state, whose order, uneven filling of the orbitals or slight distortion can give a site a gradient or an asymmetry that the structure's symmetry forbids. Where it makes a site's atoms differ, the largest is given. An NQR line leaves out the hyperfine field of that order, which would split it."], "caution": "Some of these results are doubtful; see the notes after them.", "values": {"sites": {"V": {"Vzz_1e21_V_per_m2": 0.56, "asymmetry": 0.67, "isotope": "51V", "quadrupole_coupling_size_MHz": 0.701, "highest_NQR_line_MHz": 0.143}, "Ni1": {"Vzz_1e21_V_per_m2": 1.72, "asymmetry": 0.19, "isotope": "61Ni", "quadrupole_coupling_size_MHz": 6.73, "highest_NQR_line_MHz": 3.38}, "Ni2": {"Vzz_1e21_V_per_m2": -1.66, "asymmetry": 0.15, "isotope": "61Ni", "quadrupole_coupling_size_MHz": 6.5, "highest_NQR_line_MHz": 3.26}, "Ni3": {"Vzz_1e21_V_per_m2": -2.48, "asymmetry": 0.5, "isotope": "61Ni", "quadrupole_coupling_size_MHz": 9.71, "highest_NQR_line_MHz": 5.05}, "Ni4": {"Vzz_1e21_V_per_m2": -1.55, "asymmetry": 0.6, "isotope": "61Ni", "quadrupole_coupling_size_MHz": 6.05, "highest_NQR_line_MHz": 3.2}, "Pt": {"Vzz_1e21_V_per_m2": -16.1, "asymmetry": 0.11, "Vzz_axis": "at 46° to its shortest bond (to Ni)"}}}, "structure": {"cell": {"a": 12.864, "b": 3.551, "c": 5.632, "beta": 105.34}, "sites": [["V", "4i", 0.3566, 0, 0.8065], ["Ni", "4i", 0.0901, 0, 0.4588], ["Ni", "4i", 0.1843, 0, 0.9056], ["Ni", "4i", 0.2698, 0, 0.3657], ["Ni", "4i", 0.4509, 0, 0.275], ["Pt", "2a", 0, 0, 0]], "relaxed_in": "r²SCAN", "starting_structure": "a calculated one from the Alexandria database"}, "ground_state": {"method": "r²SCAN", "program": "our DFT code", "energy_above_hull_meV_per_atom": 43, "magnetic_order": "ferromagnetic", "kind_of_order_is_decided_in_this_method": false}, "notes_on_the_results": {"notes": ["By Löwdin's projections in our DFT code, Pt's d orbitals hold 8.96 electrons, and dxy + dx²−y² − (dxz + dyz)/2 − dz² is −0.06, with z along the axis of Vzz. These counts move charge from anions to cations, so they compare only between sites with like neighbours, and to about 0.03 electron. A positive imbalance makes Vzz more positive, but uneven p orbitals, which aren't counted, often outweigh it.", "The gradient at Pt is what is left of large parts that cancel.", "The gradient at Ni1, Ni2, Ni3 and Ni4 is less sure than the known error says. In our repeats of gradients over 0.3 × 10²¹ V/m² that passed our other checks, our DFT code's and VASP's sizes differed by over a quarter at 17 of 48 sites of Ni, against 4% of the sites of most other elements.", "At V, Ni1, Ni2, Ni3 and Ni4, a coarser mesh of k-points may change the gradient by up to a quarter, or by 0.04 × 10²¹ V/m² where it is small.", "The remaining notes are on the crystal's structure and ground state.", "The magnetic order is undecided, since the lowest states are too close to rank with confidence. DFT often gives a metal weak moments that the real one lacks, so this one's may not be real."]}, "run_times": {"this_property": ["Our DFT code, r²SCAN single point with electric field gradients (11 atoms, 1,600 k-points, spin-polarised): 3.9 min on 16 vCPUs (Intel Xeon).", "Our DFT code, r²SCAN single point with electric field gradients on a coarser k-mesh as a check (11 atoms, 800 k-points, spin-polarised): 3.3 min on 16 vCPUs (Intel Xeon).", "Our DFT code, r²SCAN single point (11 atoms, 800 k-points, spin-polarised): 2.2 min on 16 vCPUs (AMD EPYC).", "Together these used 2.5 vCPU-hours."]}}